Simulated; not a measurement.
{"step": "PH2* → PH* + H*", "face": "PtSi(011)", "about": "Part of a network of reactions for the thermal atomic layer deposition of PtSi on itself. The slab was cut from the crystal at rev-vdW-DF2's lattice (a = 5.657, b = 3.626, c = 5.967 Å), and is 8.2 Å thick, with its lowest 50% of atoms held and Si outermost. In rev-vdW-DF2 it had the lowest surface energy of 37 endings of 9 low-index faces that aren't polar, each in its smallest cell, at chemical potentials midway between those of the film's equilibria with its two neighbouring solids. In rev-vdW-DF2's tests of this slab with Cl, CO and an adatom, a finer k-mesh than the energies' moved an energy of adsorption by up to 0.02 eV (1.4%), and more held layers by 0.11 eV (9.7%), where the percentages are of those energies' mean size.", "method": "Plane-wave PAW DFT in our DFT code. rev-vdW-DF2 made the structures and vibrations, from starts that learned potentials proposed, and r²SCAN+rVV10, optB88-vdW and RPBE are single points on those structures. optB88-vdW is close kin to rev-vdW-DF2, so their agreement shows little, and RPBE has no dispersion, so it binds large fragments too weakly. A star marks what is adsorbed. Each fragment is alone in its cell on a clean face, where a film that grows is crowded and rough. Energies are electronic, with no zero-point energy unless they say so. The slab is Pt48Si48, with its lowest 48 atoms held, in a cell of 1.58 nm² by 25 Å, with a dipole correction. Its k-mesh is 2×2 shifted for structures and 2×2 shifted for energies, which are extrapolated from a Gaussian smearing of 0.2 eV. Each energy had a search for lower electronic states. rev-vdW-DF2's also tested for a magnet, and the other methods have spin only where it found one. Wavenumbers are with the slab held still, so by the reduced mass the stretch of a bond to one of its atoms is too low, by up to about half where that atom is much the lighter. Reactants and products are each at their lowest found, and apart, from runs that aren't among those timed here. Atoms count as bonded within 1.22 times the sum of their covalent radii plus 0.1 Å, and hollows of different stacking aren't told apart.", "search": "The learned potential PET-MAD began 18 scans and 40 guesses with the bonds half made, and refined the lowest, which it also tried at 24 other places. Another learned potential climbed from 32 copies of the lowest tops. DFT tried 4 of the lowest paths, and a lower one may exist. Moves between sites and conformers are taken to be faster than the step. One calculator jumped between all these structures, which is the likely cause of any warning on its trajectory's energy.", "known_errors": ["Against 15 barriers of small molecules on Ru, Rh, Ir and NiAl, derived from measurements (three are those of functionals that match molecular beams, one of them RPBE), the mean absolute error was 0.41 eV (46% of the mean size) in rev-vdW-DF2, 0.50 (55%) in r²SCAN+rVV10, 0.35 (39%) in optB88-vdW and 0.16 (18%) in RPBE. On average rev-vdW-DF2 put the 7 from the gas 0.56 eV (77%) too low, the 5 splittings on the surface 0.29 eV (31%) too low and the 3 recombinations 0.28 eV (22%) too high. In rev-vdW-DF2, 29 differences between them of over 0.2 eV (0.87 on average) were 58% off, and 86% had the right sign. So rev-vdW-DF2 missed our pass mark (0.2 eV and 25%, with differences under 50% off and 85% right in sign). RPBE met it. Trends between faces are barely tested. No measured case had a halogen, a precursor or a large ligand, or was on Mo or a silicide.", "A random 162 steps were searched again on PET-MAD alone, about three times as hard and from another seed. In rev-vdW-DF2 its top was over 0.1 eV lower (about 14% of a typical barrier) in 24, and that much higher in 11. Only 10 of the lower ones were converged saddles that lead to the products, and those were at most 0.5 eV lower.", "As a test of the program alone, VASP made r²SCAN+rVV10 single points on the same structures for 1099 steps of smaller fragments without spin. Its barriers differed from our DFT code's by a mean 0.004 eV (0.6% of their mean size), and by at most 0.03."], "outcome": "The top is a saddle that was converged on DFT's forces, with a negative curvature along its mode. DFT relaxations from its two sides gave the structures before and after it. Those could stop at 0.05 eV/Å, so either may be a shelf and no true minimum.", "top_above_the_reactants_eV": {"rev-vdW-DF2": 0.82, "r²SCAN+rVV10": 0.92, "optB88-vdW": 0.89, "RPBE": 0.99, "range": "0.17 eV, 19% of their mean size (0.10 eV without RPBE)"}, "reaction_energy_eV": {"rev-vdW-DF2": -0.23, "r²SCAN+rVV10": -0.31, "optB88-vdW": -0.18, "RPBE": -0.1, "range": "0.21 eV, 102% of their mean size (0.13 eV without RPBE)", "signs": "agree"}, "rates": {"about": "By transition-state theory, at kT/h over the highest in free energy of the top and the two sides, with no tunnelling, diffusion or count of equivalent paths. Where two fragments meet, a constant is per site, and is to be multiplied by both coverages. The adsorbate's atoms vibrate harmonically on a rigid slab, with imaginary modes and those under 50 cm⁻¹ raised to that, which understates the entropy of what is loosely bound.", "°C": [200, 300, 400], "forward": {"rev-vdW-DF2_zero_point_change_to_the_top_eV": -0.06, "rev-vdW-DF2_prefactor_over_the_top_at_300_°C_per_s": "1.1e+12", "log10_rate_constant_per_s": {"rev-vdW-DF2": [3.9, 5.3, 6.4], "r²SCAN+rVV10": [2.8, 4.5, 5.6], "optB88-vdW": [3.1, 4.7, 5.8], "RPBE": [2.1, 3.8, 5.1], "range": [1.8, 1.5, 1.3], "range_without_RPBE": [1.1, 0.8, 0.8]}}, "backward": {"rev-vdW-DF2_zero_point_change_to_the_top_eV": -0.05, "rev-vdW-DF2_prefactor_over_the_top_at_300_°C_per_s": "8.5e+12", "log10_rate_constant_per_s": {"rev-vdW-DF2": [2.2, 4.1, 5.5], "r²SCAN+rVV10": [0.2, 2.5, 4.1], "optB88-vdW": [1.9, 3.9, 5.3], "RPBE": [1.7, 3.7, 5.1], "range": [2.0, 1.6, 1.4], "range_without_RPBE": [2.0, 1.6, 1.4]}}}, "in_rev-vdW-DF2": {"apart": {"PH2*": "P to 1 Si", "H*": "H to 1 Si", "PH*": "P to 1 Pt and 1 Si"}, "along_the_path": {"before": {"eV_against_the_top_on_the_structures_mesh": -0.83, "parting_P1–H3_Å": 1.43, "bonded": "P to 1 Si"}, "top": {"eV_against_the_top_on_the_structures_mesh": 0.0, "parting_P1–H3_Å": 2.15, "bonded": "P to 1 Pt and 1 Si; H to 1 Pt"}, "after": {"eV_against_the_top_on_the_structures_mesh": -0.02, "parting_P1–H3_Å": 2.61, "bonded": "P to 1 Pt and 1 Si; H to 1 Pt"}}, "at_the_top": {"bonds_to_the_slab_Å": {"P1–Si(s)": [2.23], "P1–Pt(s)": [2.6], "H3–Pt(s)": [1.63]}, "own_bonds_Å": {"P1–H2": 1.44}, "bader_charge_e": -0.37, "bader_charges_e": {"P1": 0.08, "H2": -0.42, "H3": -0.02}, "work_function_eV": {"clean": 5.07, "with_it": 4.95}, "d_band_centre_of_the_bonded_atoms_when_clean_eV": -3.52, "largest_move_of_a_slab_atom_Å": 0.31, "wavenumbers_cm-1": "260i 99 174 342 420 623 702 1903 2226", "structure_Å": "P1 0.00 0.00 1.59; H2 0.61 -1.17 2.17; H3 -1.46 -1.31 0.70; Pt(s) -0.57 -1.16 -0.66; Si(s) 1.55 0.14 0.00"}}, "run_times": ["a search for a fragment's poses with the learned potential PET-MAD (99 atoms): 221 s on 16 vCPUs (Intel Xeon).", "a search for a step's saddles with the learned potential PET-MAD (99 atoms): 643 s on 16 vCPUs (Intel Xeon).", "rev-vdW-DF2 search for a saddle and its ends in our DFT code, with the learned potential PET-MAD choosing the steps, 2 runs (99 atoms): 674 to 874 s each on 16 vCPUs (AMD EPYC, Intel Xeon).", "rev-vdW-DF2 relaxation of a slab in our DFT code (96 atoms): 43 s on 16 vCPUs (AMD EPYC).", "rev-vdW-DF2 single point on a slab in our DFT code, with a search for lower electronic states, 3 runs (96 to 99 atoms): 25 to 295 s each on 16 vCPUs (AMD EPYC).", "r²SCAN+rVV10 single point on a slab in our DFT code, with a search for lower electronic states, 2 runs (96 to 99 atoms): 137 to 164 s each on 16 vCPUs (AMD EPYC).", "optB88-vdW single point on a slab in our DFT code, with a search for lower electronic states, 2 runs (96 to 99 atoms): 42 to 43 s each on 16 vCPUs (AMD EPYC).", "RPBE single point on a slab in our DFT code, with a search for lower electronic states, 2 runs (96 to 99 atoms): 25 to 28 s each on 16 vCPUs (AMD EPYC).", "searches for saddles and their ends with a learned potential, and not DFT (99 atoms): 11 s on one shared H100.", "rev-vdW-DF2 force constants of an adsorbate by finite differences in our DFT code (99 atoms): 348 s on 16 vCPUs (AMD EPYC)."]}